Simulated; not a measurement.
{"reaction": "[TaO(OH)₃(H₂O)₂] + C₂H₅NO₂ ⇌ [TaO(C₂H₄NO₂)(OH)₂(H₂O)] + 2 H₂O", "what": "Exchange of hydroxide, oxide or water for C₂H₅NO₂, to give Ta(V) with 1 × glycinate, at a net charge of 0", "ligand": {"name": "glycinate", "as_a_neutral_molecule": "C₂H₅NO₂", "SMILES_without_its_movable_protons,_and_with_its_donors_numbered": "[NH2:1]CC([O-:2])=[O:3]"}, "about": "An equilibrium in water at 25 °C and infinite dilution, of the sort that decides what wet etches, cleans and polishes dissolve and keep in solution. A complex here has one central atom, and is given in its lowest form found, with whatever number of bound waters that has. Ions and ligands are crossed to fill series, so many of these species would really precipitate, polymerise or react further, or form too slowly to be seen, and none of that is considered.", "series": ["Exchange of hydroxide, oxide or water for C₂H₅NO₂, to give M(V) with 1 × glycinate, at a net charge of 0", "Exchange of hydroxide, oxide or water for L, with a charge of 0, to give Ta(V) with 1 × L, at a net charge of 0", "Exchange of hydroxide, oxide or water for C₂H₅NO₂, to give Ta(V) with n × glycinate, at a net charge of 0", "Exchange of hydroxide, oxide or water for C₂H₅NO₂, to give Ta(V) with 1 × glycinate, at a net charge of q"], "method": {"solvent": "There are two models of the water, both inside a continuum. The fuller one gives each solute 12 explicit outer waters, beyond any that are bound to its centre. The other has no outer waters. The continuum has no hydrogen bonds, and hydrates small or highly charged ions too weakly, so without outer waters a reaction that neutralises charge is often too favourable by many powers of ten.", "structures": "The learned potential OrbMol-v2, with a cheap continuum and corrections from DFT, searched the number of bound waters, the donors, the protons' places, the shape and the conformation. The lowest forms were then relaxed in B3LYP-D4 by PySCF, in C-PCM water with SMD's radii, with def2-SVP on H to F, def2-TZVP on heavier atoms (less the main groups' f functions), and diffuse functions on N, chalcogens and halogens. They were ranked by their free energy in ωB97M-V, the main method, less 8 kJ/mol for each bound water, which is our estimate of its gain from outer waters. The lowest was given outer waters, as were any close second and any likely form with one or two more bound waters, which may last only among outer ones. The lowest of those was then taken, by that method and the potential's vibrations, or by DFT's own where those were in doubt. It's used in every method. The model with no outer waters uses the form from which that cluster was begun, which needn't be its own lowest. Except under its clusters, a species is described below as it is with no outer waters.", "outer_waters": "The learned potential searched about 250 arrangements of the outer waters on that form, and B3LYP-D4 relaxed the whole of the likeliest cluster in which the solute keeps its protons and ligands. Its vibrations are from one-sided differences of DFT's forces, less the potential's estimate of their anharmonic error. A solute X has the chemical potential of X(H₂O)₁₂, less that of (H₂O)₁₂ at a twelfth of the liquid's concentration. One minimum so stands for the liquid's many arrangements. Bound waters may come off as it relaxes, which leaves more than 12 outer ones, and those further ones are subtracted at water's own chemical potential. The solute's conformation isn't searched again among the waters, so it may keep an inner hydrogen bond that they would really open. A free ligand, or an ion with only water's ligands, usually has the mean of two or three independent searches. Any CCSD(T) value with outer waters is ωB97M-V's, plus what CCSD(T) changes in the reaction without them, in which each proton is for this counted as H₃O⁺ less H₂O. There is none if a species has another form among the waters.", "free_energies": "All methods share the terms for nuclear motion: a rigid rotor with B3LYP-D4's unscaled harmonic vibrations, from differences of its forces, with Grimme's free-rotor entropy for modes under about 100 cm⁻¹. Small imaginary wavenumbers, which waters' nearly free turns often give, count as real. The terms include the spin's multiplicity and the symmetry number, which for a complex and its clusters is that of its donors on the nearest ideal polyhedron, halved if it's chiral and its ligand isn't. A linear complex has the whole molecule's, if that is larger. Other forms, conformers and orbital degeneracy aren't counted. Solutes are at 1 mol/L, and water is the pure liquid.", "stand_ins": "So it searched again, with a closed-shell element standing in for the centre, for the outer waters of [TaO(OH)₃(H₂O)₂], and for the outer waters of [TaO(C₂H₄NO₂)(OH)₂(H₂O)]. DFT relaxed both results with the real element, and the second was taken if it was clearly lower or a new form.", "energies": "Final energies are single points by PySCF, in the def2-TZVPD basis with density fitting, in SMD's continuum of water at 25 °C, with SMD18's radii for Br and I and at least 2 Å for each metal. Elements past Kr have def2's scalar-relativistic core potentials, and there is no other relativity, no spin–orbit coupling and no counterpoise correction. The second continuum is C-PCM, with 1.2 times the van der Waals radii (1.32 Å for H, and at least 2.4 Å for metals) and no surface tensions. The values in a vacuum are on the same structures. There most ions with two or more negative charges don't bind their last electrons, which only the basis holds in. CCSD(T) is a composite estimate of its basis limit in a vacuum, with ωB97M-V's solvation energy added: Hartree–Fock in quadruple zeta, MP2's correlation extrapolated from triple and quadruple zeta (both by PySCF), and Psi4's DLPNO-CCSD(T) less its local MP2 in triple zeta, with its normal cut-offs, but for a tight one on pairs and looser ones on triples. The bases are jun-cc-pV(n+d)Z for H, B to F and Al to Cl, cc-pwCVnZ for the d block, and aug-cc-pwCVnZ less its highest diffuse shell for the heavier p block, with core potentials from Cu on. The d block's outer cores and the heavier p block's d shells are correlated, and other cores are frozen. On 14 small reactions of ours, the local approximation was 0.014 eV (0.6% of their mean size) from canonical CCSD(T) on average, and at most 0.04 eV (3%), and bound every complex a little too weakly. ωB97M-V was repeated in def2-QZVPPD, as a check of the basis. Psi4 repeated ωB97M-V as a second code, with PCMSolver's IEF-PCM on the same spheres, in the median of five tilings. It began from PySCF's orbitals in a small basis, and took from PySCF SMD's surface tensions and any core potentials' integrals. The local approximation can err more for a metal's oxo ions than for other species. On seven such reactions it was within 0.04 eV of canonical CCSD(T) for four, and off by 1.0, 2.2 and 2.3 powers of ten for the rest, the last being for HMnO₄'s pKa with no outer waters, which it puts at −2.0 against the canonical −4.3 (about 50% off).", "water": "With outer waters, a water molecule's chemical potential is the step from (H₂O)₁₂ to (H₂O)₁₃, by the means of about 16 searches of each. Without them, it's that of one molecule in the continuum, at 55.34 mol/L.", "properties": "Charges, spins and Wiberg's bond orders are of ωB97M-V's orbitals in SMD, in intrinsic atomic orbitals that are built on the free atoms' Hartree–Fock orbitals. The frontier levels are that calculation's too, where the lowest empty one is often a diffuse state, and the dipole is about the centre of mass.", "tests": "Of 464 species that were searched again with twice the starts, 13 came out over 14 kJ/mol lower with outer waters, which is 2.5 powers of ten in a constant, and 13 as much higher. The largest fall was 25 kJ/mol. Of 925 searches of outer waters on ions that had several, 1 ended over 25 kJ/mol above their middle one, or the lower of two. Such a stray is left out, but wouldn't be noticed in a complex with a ligand, which nearly always has only one. In 189 reactions with no outer waters, ωB97M-V/def2-QZVPPD was 2.9 kJ/mol from the main method on average (4.2% of their free energies' mean size). In 189 reactions with no outer waters, ωB97M-V by Psi4 was 0.9 kJ/mol from the main method on average (1.3% of their free energies' mean size).", "runs": "The runs below include those on rival forms, whose warnings needn't apply to the forms that are used."}, "results": [{"model": "with 12 outer waters", "equation": "[TaO(OH)₃(H₂O)₂] + C₂H₅NO₂ ⇌ [TaO(C₂H₄NO₂)(OH)₂(H₂O)] + 2 H₂O", "known_error": "We found too few measured constants of this sort to check it. As a rough guide, this is the check of our binding constants. Against 553 binding constants that were measured, or follow from measured constants, ωB97M-V's values with 12 outer waters were 2.5 powers of ten off on average (50% of their mean size), with a mean error of +1.8.", "scatter": "Independent searches of one solute's outer waters scatter by about 6 kJ/mol, which here is a standard deviation of about 1.4 in the value.", "log₁₀ K of exchange": {"ωB97M-V": 3.0, "PBE0-D3(BJ)": 3.5, "r²SCAN-D4": 1.9, "CCSD(T)": 3.6}, "agreement": "The 4 methods agree in sign, and span 1.7, or 57% of ωB97M-V's value. They share the structures and the model of the water, whose errors aren't in that spread."}, {"model": "with no outer waters", "equation": "[TaO(OH)₃(H₂O)₂] + C₂H₅NO₂ ⇌ [TaO(C₂H₄NO₂)(OH)₂(H₂O)] + 2 H₂O", "known_error": "We found too few measured constants of this sort to check it. As a rough guide, this is the check of our binding constants. Against 553 binding constants that were measured, or follow from measured constants, ωB97M-V's values with no outer waters were 9.3 powers of ten off on average (185% of their mean size), with a mean error of +9.3.", "log₁₀ K of exchange": {"ωB97M-V": 6.5, "PBE0-D3(BJ)": 6.7, "r²SCAN-D4": 5.0, "LC-ωPBE-D3(BJ)": 7.2, "CCSD(T)": 7.1}, "agreement": "The 5 methods agree in sign, and span 2.2, or 34% of ωB97M-V's value. They share the structures and the model of the water, whose errors aren't in that spread.", "in_another_continuum": {"ωB97M-V in C-PCM": 9.5}, "repeats": {"ωB97M-V": 6.52, "ωB97M-V/def2-QZVPPD": 6.59, "ωB97M-V by Psi4": 6.49}}], "free_energy's_parts_kJ_per_mol": {"ωB97M-V energy in a vacuum": -198.4, "ωB97M-V SMD solvation": 172.7, "B3LYP-D4 nuclear motion, with spin and symmetry": -11.5, "total with no outer waters": -37.2, "ωB97M-V change to the model with outer waters": 19.9, "total with 12 outer waters": -17.3}, "species": [{"species": "[TaO(OH)₃(H₂O)₂]", "spin": "singlet", "coordination_number": 6, "shape": "distorted octahedral", "opposite_each_other": ["H₂O and O", "H₂O and OH", "OH and OH"], "bonds_to_the_centre": [{"donor": "O", "B3LYP-D4_lengths_Å": [1.771], "ωB97M-V_bond_orders": [1.7]}, {"donor": "OH", "B3LYP-D4_lengths_Å": [1.96, 1.98, 1.981], "ωB97M-V_bond_orders": [0.83, 0.78, 0.77]}, {"donor": "H₂O", "B3LYP-D4_lengths_Å": [2.268, 2.445], "ωB97M-V_bond_orders": [0.3, 0.19]}], "ωB97M-V_charges_e": {"Ta": 1.89, "OH, on average": -0.46, "H₂O, on average": 0.16, "O": -0.81}, "most_positive_proton": {"on": "O", "ωB97M-V_charge_e": 0.441, "B3LYP-D4_bond_length_Å": 0.971}, "ωB97M-V_levels_eV": {"highest filled": -10.552, "lowest empty": 0.612}, "ωB97M-V_dipole_D": 18.75, "ωB97M-V_SMD_solvation_energy_kJ_per_mol": -246.6, "CCSD_T1_diagnostic": 0.0189, "B3LYP-D4_zero_point_energy_kJ_per_mol": 237.2, "symmetry_number": 1, "searched": {"relaxations by the learned potential": 264, "constitutions ranked by DFT": 14, "forms that DFT began to relax": 7}, "other_forms": [{"form": "[Ta(OH)₅(H₂O)]", "spin": "singlet", "shape": "octahedral", "donors": {"OH": 5, "H₂O": 1}, "free_energy_above_it_with_no_outer_waters_kJ_per_mol": {"ωB97M-V": -6.3, "PBE0-D3(BJ)": -4.6, "r²SCAN-D4": -7.1, "LC-ωPBE-D3(BJ)": -8.1}}, {"form": "[Ta(OH)₅]", "spin": "singlet", "shape": "trigonal bipyramidal", "donors": {"OH": 5}, "free_energy_above_it_with_no_outer_waters_kJ_per_mol": {"ωB97M-V": 4.1, "PBE0-D3(BJ)": -0.4, "r²SCAN-D4": 3.8, "LC-ωPBE-D3(BJ)": -0.5}}], "forms_compared_with_outer_waters": {"about": "Each is from its own search, and as DFT left it. Their free energies are by ωB97M-V and the learned potential's vibrations, and are unsure by about 10 kJ/mol. ", "forms": [{"form": "[TaO(OH)₃(H₂O)₂]", "spin": "singlet", "shape": "octahedral", "donors": {"OH": 3, "H₂O": 2, "O": 1}, "free_energy_kJ_per_mol": 0}, {"form": "[Ta(OH)₅(H₂O)]", "spin": "singlet", "shape": "octahedral", "donors": {"OH": 5, "H₂O": 1}, "free_energy_kJ_per_mol": 1}]}, "its_clusters_with_outer_waters": [{"hydrogen_bonds_given_to_the_outer_waters": 6, "hydrogen_bonds_taken_from_them": 4, "ωB97M-V_charge_on_them_e": 0.1, "B3LYP-D4_bonds_to_the_centre_Å": {"O": [1.796], "OH": [1.96, 1.962, 2.007], "H₂O": [2.196, 2.381]}, "ωB97M-V_chemical_potential_less_that_with_no_outer_waters_kJ_per_mol": -24.8}, {"hydrogen_bonds_given_to_the_outer_waters": 7, "hydrogen_bonds_taken_from_them": 6, "ωB97M-V_charge_on_them_e": 0.1, "B3LYP-D4_bonds_to_the_centre_Å": {"O": [1.787], "OH": [1.928, 1.988, 2.009], "H₂O": [2.242, 2.423]}, "ωB97M-V_chemical_potential_less_that_with_no_outer_waters_kJ_per_mol": -14.5}]}, {"species": "C₂H₅NO₂", "spin": "singlet", "the_ligands'_movable_protons_are_on": {"amine N": 1}, "most_positive_proton": {"on": "N", "ωB97M-V_charge_e": 0.39, "B3LYP-D4_bond_length_Å": 1.029}, "ωB97M-V_most_negative_donor's_charge_e": -0.76, "ωB97M-V_levels_eV": {"highest filled": -9.966, "lowest empty": 1.012}, "ωB97M-V_dipole_D": 15.44, "ωB97M-V_SMD_solvation_energy_kJ_per_mol": -195.6, "CCSD_T1_diagnostic": 0.016, "B3LYP-D4_zero_point_energy_kJ_per_mol": 213.5, "symmetry_number": 1, "searched": {"relaxations by the learned potential": 264, "constitutions ranked by DFT": 4, "forms that DFT began to relax": 11}, "its_clusters_with_outer_waters": [{"hydrogen_bonds_given_to_the_outer_waters": 3, "hydrogen_bonds_taken_from_them": 3, "ωB97M-V_charge_on_them_e": -0.06, "ωB97M-V_chemical_potential_less_that_with_no_outer_waters_kJ_per_mol": -8.4}, {"hydrogen_bonds_given_to_the_outer_waters": 2, "hydrogen_bonds_taken_from_them": 3, "ωB97M-V_charge_on_them_e": -0.11, "ωB97M-V_chemical_potential_less_that_with_no_outer_waters_kJ_per_mol": -5.4}, {"hydrogen_bonds_given_to_the_outer_waters": 3, "hydrogen_bonds_taken_from_them": 5, "ωB97M-V_charge_on_them_e": -0.12, "ωB97M-V_chemical_potential_less_that_with_no_outer_waters_kJ_per_mol": -6.4}]}, {"species": "[TaO(C₂H₄NO₂)(OH)₂(H₂O)]", "spin": "singlet", "coordination_number": 6, "shape": "distorted octahedral", "opposite_each_other": ["H₂O and O", "OH and amine N of C₂H₄NO₂", "OH and carboxyl O of C₂H₄NO₂"], "bonds_to_the_centre": [{"donor": "carboxyl O of C₂H₄NO₂", "B3LYP-D4_lengths_Å": [2.087], "ωB97M-V_bond_orders": [0.51]}, {"donor": "amine N of C₂H₄NO₂", "B3LYP-D4_lengths_Å": [2.307], "ωB97M-V_bond_orders": [0.37]}, {"donor": "O", "B3LYP-D4_lengths_Å": [1.765], "ωB97M-V_bond_orders": [1.74]}, {"donor": "OH", "B3LYP-D4_lengths_Å": [1.951, 1.954], "ωB97M-V_bond_orders": [0.86, 0.86]}, {"donor": "H₂O", "B3LYP-D4_lengths_Å": [2.415], "ωB97M-V_bond_orders": [0.2]}], "ωB97M-V_charges_e": {"Ta": 1.88, "C₂H₄NO₂": -0.39, "H₂O": 0.14, "O": -0.78, "OH, on average": -0.42}, "most_positive_proton": {"on": "O", "ωB97M-V_charge_e": 0.435, "B3LYP-D4_bond_length_Å": 0.971}, "ωB97M-V_levels_eV": {"highest filled": -10.494, "lowest empty": 0.691}, "ωB97M-V_dipole_D": 15.15, "ωB97M-V_SMD_solvation_energy_kJ_per_mol": -208.0, "CCSD_T1_diagnostic": 0.0186, "B3LYP-D4_zero_point_energy_kJ_per_mol": 325.0, "symmetry_number": 0.5, "searched": {"relaxations by the learned potential": 704, "constitutions ranked by DFT": 105, "forms that DFT began to relax": 26}, "other_forms": [{"form": "[Ta(C₂H₄NO₂)(OH)₄]", "spin": "singlet", "shape": "octahedral", "donors": {"amine N of C₂H₄NO₂": 1, "carboxyl O of C₂H₄NO₂": 1, "OH": 4}, "free_energy_above_it_with_no_outer_waters_kJ_per_mol": {"ωB97M-V": -7.8, "PBE0-D3(BJ)": -7.6, "r²SCAN-D4": -10.3, "LC-ωPBE-D3(BJ)": -10.8}}, {"form": "[Ta(C₂H₅NO₂)(OH)₅]", "spin": "singlet", "shape": "octahedral", "donors": {"carboxyl O of C₂H₅NO₂": 1, "OH": 5}, "the_ligands'_movable_protons_are_on": {"amine N": 1}, "free_energy_above_it_with_no_outer_waters_kJ_per_mol": {"ωB97M-V": 11.9, "PBE0-D3(BJ)": 12.9, "r²SCAN-D4": 2.1, "LC-ωPBE-D3(BJ)": 12.2}}], "B3LYP-D4_harmonic_wavenumbers_cm⁻¹": "60 76 106 139 146 159 168 193 196 227 245 262 283 295 330 334 365 444 519 531 563 583 594 604 656 716 724 892 933 948 1071 1105 1165 1317 1323 1366 1418 1577 1580 1693 3082 3144 3478 3542 3749 3800 3806 3826", "B3LYP-D4_atoms_Å": "Ta 0.000 0.000 0.000; N 0.426 -2.196 0.567; C -0.122 -3.162 -0.402; C -0.381 -2.475 -1.735; O -0.344 -1.173 -1.692; O -0.633 -3.114 -2.752; H 0.069 -2.385 1.508; H 1.444 -2.294 0.627; H 0.543 -4.024 -0.551; H -1.090 -3.539 -0.040; O 2.222 -0.378 -0.869; O -1.638 0.068 0.654; O 0.057 1.640 -1.061; O 1.012 0.428 1.612; H 0.835 1.840 -1.604; H 2.898 0.283 -0.648; H 1.974 0.328 1.669; H 2.278 -0.500 -1.830", "forms_compared_with_outer_waters": {"about": "Each is from its own search, and as DFT left it. Their free energies are by ωB97M-V and the learned potential's vibrations, and are unsure by about 10 kJ/mol. ", "forms": [{"form": "[TaO(C₂H₄NO₂)(OH)₂(H₂O)]", "spin": "singlet", "shape": "octahedral", "donors": {"amine N of C₂H₄NO₂": 1, "carboxyl O of C₂H₄NO₂": 1, "H₂O": 1, "O": 1, "OH": 2}, "free_energy_kJ_per_mol": 0}, {"form": "[Ta(C₂H₄NO₂)(OH)₄]", "spin": "singlet", "shape": "octahedral", "donors": {"amine N of C₂H₄NO₂": 1, "carboxyl O of C₂H₄NO₂": 1, "OH": 4}, "free_energy_kJ_per_mol": 14}, {"form": "[Ta(C₂H₅NO₂)(OH)₅]", "spin": "singlet", "shape": "octahedral", "donors": {"carboxyl O of C₂H₅NO₂": 1, "OH": 5}, "the_ligands'_movable_protons_are_on": {"amine N": 1}, "free_energy_kJ_per_mol": 18}]}, "its_clusters_with_outer_waters": [{"hydrogen_bonds_given_to_the_outer_waters": 4, "hydrogen_bonds_taken_from_them": 5, "ωB97M-V_charge_on_them_e": -0.07, "B3LYP-D4_bonds_to_the_centre_Å": {"carboxyl O of C₂H₄NO₂": [2.089], "amine N of C₂H₄NO₂": [2.313], "O": [1.799], "OH": [1.933, 1.939], "H₂O": [2.303]}, "ωB97M-V_chemical_potential_less_that_with_no_outer_waters_kJ_per_mol": -24.5}], "the_first_cluster's_B3LYP-D4_atoms_Å": "Ta 0.000 0.000 0.000; N 0.582 -2.099 0.779; C 0.165 -3.194 -0.113; C -0.262 -2.649 -1.465; O -0.336 -1.358 -1.551; O -0.542 -3.412 -2.393; H 0.148 -2.212 1.702; H 1.595 -2.116 0.922; H 0.963 -3.935 -0.258; H -0.704 -3.716 0.313; O 2.125 -0.256 -0.850; O -1.657 -0.094 0.694; O -0.142 1.538 -1.162; O 0.940 0.662 1.562; H 0.608 1.882 -1.720; H 2.682 0.549 -0.674; H 1.905 0.703 1.632; H 2.141 -0.362 -1.837; O -0.145 -0.127 -4.922; H -0.678 -0.957 -4.934; H -0.692 0.503 -4.389; O -1.760 -2.310 -4.555; H -2.011 -3.003 -5.184; H -1.311 -2.768 -3.799; O -2.478 1.594 2.739; H -1.655 1.873 3.167; H -2.183 1.004 2.008; O 3.394 2.117 -0.555; H 2.942 2.470 -1.352; H 4.341 2.156 -0.762; O 0.025 3.375 -4.698; H -0.718 2.849 -4.339; H 0.298 2.874 -5.501; O -1.757 1.539 -3.416; H -1.299 1.518 -2.546; H -2.474 0.857 -3.354; O 1.809 2.434 -2.816; H 2.048 1.557 -3.191; H 1.244 2.866 -3.505; O -3.550 -0.523 -3.322; H -2.997 -1.201 -3.771; H -3.606 -0.819 -2.382; O -1.953 -2.116 2.621; H -1.961 -1.696 3.494; H -1.940 -1.365 1.988; O 2.160 -0.228 -3.551; H 1.318 -0.289 -4.080; H 2.861 -0.608 -4.101; O 0.704 1.656 -6.819; H 0.425 0.901 -6.247; H 1.662 1.552 -6.922; O -3.719 -1.285 -0.662; H -3.576 -2.238 -0.565; H -2.976 -0.866 -0.161"}], "run_times": ["a search by a learned potential (OrbMol-v2, with a cheap continuum), with single points by B3LYP-D4 in C-PCM water in PySCF, 6 runs (3 to 24 atoms): 18 to 615 s each on 8 vCPUs (AMD EPYC, Intel Xeon).", "relaxation of the likeliest forms by B3LYP-D4 in C-PCM water, in PySCF, 5 runs (14 to 21 atoms): 220 to 906 s each on 8 vCPUs (AMD EPYC).", "a search by a learned potential (OrbMol-v2, with a cheap continuum), with single points and forces by B3LYP-D4 in C-PCM water in PySCF, 3 runs (20 to 24 atoms): 181 to 1,012 s each on 8 vCPUs (AMD EPYC, Intel Xeon).", "relaxation of the likeliest forms by B3LYP-D4 in C-PCM water, in PySCF, 4 runs (3 to 11 atoms): 17 to 198 s each on 4 vCPUs (AMD EPYC, Intel Xeon).", "vibrations by B3LYP-D4 in C-PCM water, in PySCF, 3 runs (3 to 11 atoms): 5 to 230 s each on 4 vCPUs (AMD EPYC, Intel Xeon).", "def2-TZVPD single points in PySCF, in four functionals in SMD water, and in ωB97M-V also in C-PCM and a vacuum, 19 runs (3 to 21 atoms): 11 to 875 s each on 4 vCPUs (AMD EPYC, Intel Xeon).", "vibrations by B3LYP-D4 in C-PCM water, in PySCF, 5 runs (14 to 21 atoms): 143 to 668 s each on 16 vCPUs (AMD EPYC).", "a search for forms with more bound waters by a learned potential (OrbMol-v2, with a cheap continuum), with single points by B3LYP-D4 in C-PCM water in PySCF, 2 runs (17 to 21 atoms): 41 to 64 s each on 8 vCPUs (AMD EPYC).", "a search of outer waters by a learned potential (OrbMol-v2, with a cheap continuum), 10 runs (46 to 57 atoms): 566 to 1,364 s each on 32 vCPUs (AMD EPYC, Intel Xeon).", "relaxation with outer waters by B3LYP-D4 in C-PCM water, in PySCF, 17 runs (46 to 57 atoms): 357 to 1,339 s each on 16 vCPUs (AMD EPYC, Intel Xeon).", "a search of outer waters by a learned potential (OrbMol-v2, with a cheap continuum), with a closed-shell stand-in for the centre, 7 runs (50 to 57 atoms): 758 to 1,767 s each on 32 vCPUs (AMD EPYC, Intel Xeon).", "def2-TZVPD single points in PySCF, in three functionals in SMD water, 7 runs (46 to 50 atoms): 569 to 1,145 s each on 16 vCPUs (AMD EPYC).", "vibrations with outer waters by B3LYP-D4 in C-PCM water, in PySCF, 9 runs (46 to 54 atoms): 1,331 to 2,355 s each on 32 vCPUs (AMD EPYC, Intel Xeon).", "def2-TZVPD single points in PySCF, in three functionals in SMD water, 3 runs (54 to 57 atoms): 838 to 947 s each on 32 vCPUs (AMD EPYC).", "ωB97M-V/def2-QZVPPD single point in SMD water, in PySCF, 3 runs (3 to 14 atoms): 8 to 201 s each on 4 vCPUs (AMD EPYC).", "ωB97M-V/def2-QZVPPD single point in SMD water, in PySCF (18 atoms): 224 s on 8 vCPUs (AMD EPYC)."]}